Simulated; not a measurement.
{"formula": "PdGa", "space_group": "P2_13", "property": "sound speeds, the Debye temperature, and rough estimates of the thermal conductivity", "method": {"name": "Christoffel's equation for sound, starting from the crystal as relaxed in r²SCAN", "program": "VASP 6.6.1", "run_in": "r²SCAN", "by_quantity": ["Debye temperature, longitudinal speed of sound, transverse speed of sound: r²SCAN, from the elastic constants"], "in_general": "The elastic constants, from strained cells in the ground state's own method, give the speeds and the Debye temperature. Cahill's model gives the conductivity of a glass, and Slack's formula a rough one for the crystal, with no scattering calculated and the anharmonicity guessed from Poisson's ratio. In our test on 51 measured crystals, with r²SCAN's elastic constants, Slack's was typically off by a factor of 2.6, either way. The ground state's own program gives the stresses. Our own scripts fit the elastic constants to them, and apply the published formulas."}, "structure": {"cell": {"a": 4.909}, "sites": [["Pd", "4a", 0.3583, 0.3583, 0.3583], ["Ga", "4a", 0.6574, 0.6574, 0.6574]], "relaxed_in": "r²SCAN", "starting_structure": "a measured one from the Crystallography Open Database"}, "values": {"longitudinal_sound_speed_of_a_polycrystal_in_km/s": 4.73, "shear_sound_speed_of_a_polycrystal_in_km/s": 2.37, "Debye_mean_of_the_sound_speeds_in_km/s": 2.66, "highest_sound_speed_in_any_direction_in_km/s": 4.79, "lowest_sound_speed_in_any_direction_in_km/s": 2.32, "acoustic_impedance_of_a_polycrystal_in_MRayl": 46.8, "Debye_temperature_from_the_elastic_constants_in_K": 323, "least_lattice_thermal_conductivity_at_300_K_by_Cahill's_model_in_W/(m_K)": 0.8, "lattice_thermal_conductivity_at_300_K_by_Slack's_formula_in_W/(m_K)": null}, "notes_on_the_results": {"notes": ["Sound, from the elastic constants by VASP's r²SCAN: in a polycrystal 4.73 km/s lengthwise and 2.37 in shear, from a bulk modulus of 147 GPa, a shear modulus of 55.7 GPa and a density of 9.89 g/cm³. Its acoustic impedance is 46.8 MRayl.", "The three waves' speeds in km/s are 4.79, 2.32 and 2.32 along a. Over all directions they range from 2.32 to 4.79.", "Debye temperature: 323 K, from a mean speed of 2.66 km/s, which is over the single crystal's directions and weights the slowest waves most.", "Cahill's model gives 0.80 W/(m K) at 300 K for the conductivity that its lattice would have as a glass, which is roughly the least that it could have.", "In r²SCAN it is a metal, whose electrons carry and scatter heat, so Slack's estimate is left out."]}, "run_times": {"this_calculation": ["The learned potential PET-OMat, finite-difference Hessian to precondition DFT's relaxation, 2 runs (8 atoms): 11 to 12 s each on 4 vCPUs (AMD EPYC).", "VASP, r²SCAN relaxation in a fixed cell for the elastic constants, 2 runs (8 atoms, 14×14×14 k-mesh): 56 min (3 steps) and 1.7 h (5 steps) on 32 vCPUs (AMD EPYC).", "Together these used 83 vCPU-hours."]}}